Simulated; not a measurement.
{"formula": "HfZrPd", "space_group": "P4/mmm", "property": "optical response and colour of a metal", "method": {"name": "r²SCAN", "program": "dft", "known_error": "In our tests on 21 metals, its reflectance near 633 nm missed the measured one by 4 percentage points in the median, but by 19 to 28 in copper, TiN and AuAl₂, and in an earlier test by 38 in VN."}, "notes": ["The spectrum is that of independent particles, without local fields or spin–orbit coupling. The free electrons' damping isn't calculated, but taken as 0.1 eV. The transitions between bands are smeared by 0.1 eV, and their lifetimes, which would smooth peaks and dips, are left out.", "A reflectance is a flat surface's at normal incidence, and the colour is that of its mirror reflection in daylight. They and ε are means over polarisations. The film is free-standing and has that mean ε, and the sunlight is AM1.5G. The sphere is far smaller than the wavelength, and a value for a range is a mean over photon energy. The dip is the lowest clear local minimum from 390 to 750 nm, and its place is only rough.", "The lowest plasmon is taken as the first energy at which ε₁ rises through zero with an ε₂ under 2, or under 5 if that zero is sharp. The strongest peak of energy loss can lie far higher. Over 8 eV ε₁ often grazes zero, so the plasmon can be many eV wide, and another zero could have counted. Its energy hasn't been tested against measurement."], "values": {"unscreened_plasma_energy_of_free_electrons_eV": 4.38, "least_unscreened_plasma_energy_over_polarisations_eV": 3.82, "polarisation_of_plasmon_and_onset": "across c", "lowest_plasmon_eV": 12.6, "interband_onset_eV": null, "reflectance_percent": {"450 nm": 55, "550 nm": 61, "633 nm": 62, "650 nm": 61}, "permittivity_at_633_nm": {"ε1": -1.8, "ε2": 32}, "dip_in_reflectance": {"wavelength_nm": 450, "reflectance_percent": 54}, "interband_ε2": {"0.5 eV": 35, "0.75 eV": 34, "1 eV": 38, "1.25 eV": 27, "1.5 eV": 27, "2 eV": 31, "3 eV": 17, "5 eV": 11}, "plasmonic_quality_−ε1/ε2_at_633_nm": 0.06, "colour_CIELAB": {"L*": 82, "a*": 0, "b*": 4, "C*": 4}, "sunlight_absorbed_by_an_opaque_piece_percent": 40, "daylight_through_a_10_nm_film_percent": 18, "width_of_hyperbolic_range_eV": 0.0, "absorption_of_a_small_sphere_in_water_um2_per_um3": {"400 to 700 nm": 13, "700 to 1350 nm": 4.5}, "mean_interband_ε2_from_800_to_2500_nm": 32}, "structure": {"cell": {"a": 3.305, "c": 10.788}, "sites": [["Hf", "2g", 0, 0, 0.3449], ["Zr", "2h", 0.5, 0.5, 0.1596], ["Pd", "1a", 0, 0, 0], ["Pd", "1d", 0.5, 0.5, 0.5]], "relaxed_in": "r²SCAN", "starting_structure": "a calculated one from the Open Quantum Materials Database"}, "ground_state": {"method": "r²SCAN", "program": "dft", "energy_above_hull_meV_per_atom": 0, "magnetic_order": "none"}, "notes_on_the_results": {"notes": ["The free electrons' plasma energy is 4.38 eV (4.6 across c and 3.8 along c). The plasmon is given for light polarised across c, where the crystal conducts best. That polarisation's ε₁ first rises through zero at 0.74 eV, but with an ε₂ of 27 that is too damped to count as a plasmon. The lowest zero that is sharp, or has little loss, is the plasmon at 12.60 eV.", "Up to 8 eV, the mean ε₂ of the transitions between bands has local peaks of 40 at 0.9 eV, 33 at 1.9 eV and 12 at 4.8 eV. For light polarised across c, the ε₂ of the transitions between bands is already over 1 at 0.3 eV, the lowest energy that is looked at, so no onset is given. A clear window, in which it stays under 1 just above the plasmon, is looked for only where the plasmon lies under 5 eV.", "At 633 nm, depending on the polarisation, it reflects 64% across c and 58% along c, a contrast of 6 points.", "Between 0.5 and 5 eV, a small sphere of it in water absorbs with its most prominent peak at 4.01 eV, where its cross-section for each volume is 52 μm² per μm³ and ε is −0.80 + 6.6i for the polarisation that absorbs most. The sphere's plasmon needs ε₁ near −3.5 and a small ε₂.", "From 0.74 eV to 1.68 eV, ε₁ is negative for one polarisation and positive for another, and that is the widest of several such stretches. But to count as hyperbolic it has to be larger in size than ε₂ in both, and no such range is 0.05 eV wide. Within that stretch it comes nearest at 1.32 eV, where ε is 10 + 28i across c and −9.0 + 25i along c."]}, "run_times": {"this_property": ["r²SCAN single point with independent-particle optics (6 atoms, 486 k-points, 123 bands, k·p interpolation between the k-points): 1.7 min on 4 vCPUs (Intel Xeon)."]}}